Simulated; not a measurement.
{"material": "HfO2 with La on 6.25% of the cation sites and compensating vacancies on 1.56% of the O sites, as a (001) film at -1% biaxial strain", "series": ["Fluorite oxides with 2 La on cation sites and 1 anion vacancy, in a cell of 32 formula units, as a (001) film at -1% strain: the host changes", "HfO2 with 2 X on cation sites and 1 anion vacancy, in a cell of 32 formula units, as a (001) film at -1% strain: the element X changes", "HfO2 with 2 La on cation sites and 1 anion vacancy, in a cell of 32 formula units, as a (001) film: the strain changes"], "method": "Plane-wave PAW DFT in our DFT code, with static nuclei, in a neutral periodic cell of 32 formula units, Hf30La2O63. Structures were searched with the learned potential PET-MAD, which also proposed the steps, and relaxed on r²SCAN+rVV10's forces at the k-point (¼, ¼, ¼). Values in r²SCAN, PBEsol and LDA are each relaxed again in that functional, on its own lattice, and HSE06's are single points on the r²SCAN+rVV10 structures. Energies, gaps and charges are taken on four k-points that include Γ, after a search for lower electronic states, which also tries spin in the main method, and in the others if the gap is narrow. A gap is between the last filled and the first empty level there, a defect's included. The smooth cutoff is centred at 570 eV, or 510 eV in HSE06. The film is a bulk cell with no surfaces, whose plane is held at this strain from the same composition's stress-free polar phase (positive is tensile). It can stretch and shear out of that plane. The polar phase's long axis is a, its polar and spacer layers alternate along b, and its polar axis is c. Space groups are those of the pure oxides. Each phase was tested for a plateau by relaxing its atoms further, towards 0.001 eV/Å, and then its cell if they moved, and any fall of over 0.5 meV per formula unit was kept. The cations are in one fixed quasi-random arrangement. Coordinations are Hoppe's effective ones, with their weighted bond lengths. PET-MAD tried each compensating vacancy or guest anion on each site in turn, separately in each stress-free phase. The search for the tetragonal phase leans against forms in which Hf and Zr lose their eighth bond, and of two searches for a sevenfold phase, one that keeps it whole is preferred to one that half collapses. Each rival phase is clamped to the same plane, in the lowest of the orientations that fit it best. The polar phase has the film's named orientation, and is listed again in its own lowest one, which is the fair match for its rivals. Lattices are in the first one's axes. The orientations that are tried follow the pure phase's shape and symmetry, so with dopants or vacancies an untried one can lie lower. The other methods keep the main one's orientations, which needn't be their lowest, as the functionals differ in how far they favour a denser one. A phase that wasn't found may last in an orientation that fits less well. Two cells' levels are lined up by the mean electrostatic potential at their O atoms. There is no vibrational, surface or interface energy.", "known_errors": ["The checks against measurements give mean differences, for r²SCAN+rVV10 unless another method is named. Our marks were set beforehand. A value's is in brackets, and changes between compositions or stresses have to be within 50% of their size, with 80% going the right way.", "The polar phase's lattice constants, against measured ones of HfO2 with Ce, Y or Zr and of ZrO2: 0.6% off on 16 values (mark 1%). This met our marks.", "The HSE06 gap, against a film of Hf0.5Zr0.5O2: 6% too high on 1 value (mark 10%). This met our marks.", "The tetragonal phase's energy over the monoclinic's at 0 K, against the heats of that change in hot HfO2 and ZrO2: 28% too high on 2 values (mark 30%); the change is 98% off. This missed our marks.", "Whether the dopants with which one lab found a high remanent polarisation (Y, La, Sr, Ba, Nd, Sm and Er) favour polar over monoclinic HfO2, at 6.25%, more than those with a low one (Al, Ga, In, Mg, Co and Ni): 42 of 42 pairs go the right way. This met our marks. The order within either group wasn't tested.", "Which way HfO2's phases move with more Y, Sr, Ba, Mg or Ce, against experiment: 5 of 6 go the right way. This met our marks. The wrong one is Mg's.", "Other dopants weren't checked, nor the effects of vacancies or strain.", "VASP's r²SCAN+rVV10 differs by 6% on 23 energies (of 36 meV per formula unit on average).", "In undoped crystals, on 33 energies (of 47 meV per formula unit on average), the differences from the RPA are 6% for r²SCAN+rVV10, 33% for r²SCAN, 13% for PBEsol, 35% for LDA and 50% for HSE06.", "A doped cell's stress-free phases are searched twice, the second time harder. So a lower form may remain.", "Another quasi-random arrangement of the dopants changed 84 energies between phases by 24% on average, and 28 meV per formula unit at most."], "doubts": ["Some of these results are doubtful; see the notes after them."], "energy_over_the_polar_phase_meV_per_formula_unit": {"monoclinic (P2₁/c)": {"r²SCAN+rVV10": -9.7, "r²SCAN": -23.2, "PBEsol": -23.9, "LDA": -13.1, "HSE06": -27.4, "methods_agree_on_the_sign": "yes"}, "antipolar orthorhombic (Pbca)": {"r²SCAN+rVV10": -16.7, "r²SCAN": -13.3, "PBEsol": -13.9, "LDA": -15.4, "HSE06": -13.4, "methods_agree_on_the_sign": "yes"}, "tetragonal (P4₂/nmc)": {"r²SCAN+rVV10": 34.5, "LDA": 25.2, "HSE06": 24.5, "methods_agree_on_the_sign": "yes among these, but there is no value in r²SCAN and PBEsol"}, "non-polar orthorhombic (Pbcn)": {"r²SCAN+rVV10": 68.0, "r²SCAN": 29.0, "HSE06": 5.6, "methods_agree_on_the_sign": "yes among these, but there is no value in PBEsol and LDA"}, "best-oriented polar": {"r²SCAN+rVV10": 0.0, "r²SCAN": 0.0, "PBEsol": 0.0, "LDA": 0.0, "HSE06": 0.0, "methods_agree_on_the_sign": "too close to tell"}}, "lowest_of_these": {"r²SCAN+rVV10": "antipolar", "r²SCAN": "monoclinic", "PBEsol": "monoclinic", "LDA": "antipolar", "HSE06": "monoclinic"}, "changes": {"from": "HfO2 with La on 6.25% of the cation sites and compensating vacancies on 1.56% of the O sites, as a (001) film at 0% biaxial strain", "the monoclinic (P2₁/c) phase's energy over that of the polar phase in the film's named orientation, in meV per formula unit": {"r²SCAN+rVV10": 2.9, "r²SCAN": 2.1, "PBEsol": 3.4, "LDA": 4.2, "HSE06": 2.6, "methods_agree_on_the_sign": "yes"}, "the antipolar orthorhombic (Pbca) phase's energy over that of the polar phase in the film's named orientation, in meV per formula unit": {"r²SCAN+rVV10": -6.6, "r²SCAN": -7.1, "PBEsol": -6.1, "LDA": -5.5, "HSE06": -7.0, "methods_agree_on_the_sign": "yes"}, "the tetragonal (P4₂/nmc) phase's energy over that of the polar phase in the film's named orientation, in meV per formula unit": {"r²SCAN+rVV10": -22.5, "LDA": -20.5, "HSE06": -24.1, "methods_agree_on_the_sign": "yes among these, but there is no value in r²SCAN and PBEsol", "note": "In the other case the tetragonal cell has lost many of its eighth bonds. Its record lists a further doubt on this."}, "the best-oriented polar phase's energy over that of the polar phase in the film's named orientation, in meV per formula unit": {"r²SCAN+rVV10": 0.0, "r²SCAN": 0.0, "PBEsol": 0.0, "LDA": 0.0, "HSE06": 0.0, "methods_agree_on_the_sign": "too close to tell"}, "the polar phase's gap, in eV": {"r²SCAN+rVV10": 0.03, "r²SCAN": 0.03, "PBEsol": 0.02, "LDA": 0.03, "HSE06": 0.03, "methods_agree_on_the_sign": "too close to tell"}, "the polar phase's last filled and first empty levels, in eV": {"HSE06": [0.03, 0.06]}}, "phases": {"polar orthorhombic (Pca2₁)": {"search": "PET-MAD relaxed 17 starts, of which 17 kept this phase, and r²SCAN+rVV10 refined 1.", "r²SCAN+rVV10": {"a_b_c_A": [5.211, 4.993, 5.124], "angles_deg": [89.8, 89.9, 90.0], "volume_per_cation_site_A3": 33.33, "by_element": {"La": {"coordination": 6.5, "bond_A": 2.381, "bader_charge_e": 2.13}, "Hf": {"coordination": 6.7, "bond_A": 2.122, "bader_charge_e": 2.72}, "O": {"coordination": 3.3, "bond_A": 2.126, "bader_charge_e": -1.36}}, "mean_anion_shifts_from_fluorite_A": {"tetragonal_along_a": 0.341, "polar_along_c": 0.285, "antipolar_along_c": 0.287}, "mean_stress_in_the_plane_GPa": -4.5, "rms_shift_from_the_pure_phase_A": 0.14}, "r²SCAN": {"a_b_c_A": [5.228, 5.006, 5.139], "angles_deg": [89.7, 89.9, 90.0]}, "PBEsol": {"a_b_c_A": [5.206, 4.993, 5.123], "angles_deg": [89.7, 89.9, 90.0]}, "LDA": {"a_b_c_A": [5.159, 4.953, 5.079], "angles_deg": [89.7, 89.9, 90.0]}, "gap_eV": {"r²SCAN+rVV10": 4.01, "r²SCAN": 4.06, "PBEsol": 3.52, "LDA": 3.5, "HSE06": 5.08}, "lowest_sites_found": [{"what": "anion vacancy", "bonded_sites": ["Hf", "Hf", "La"], "nearest_dopant_A": 2.0}]}, "monoclinic (P2₁/c)": {"search": "PET-MAD relaxed 18 starts, of which 18 kept this phase, and r²SCAN+rVV10 refined 2.", "r²SCAN+rVV10": {"a_b_c_A": [5.211, 4.993, 5.3], "angles_deg": [97.8, 90.1, 90.0], "volume_per_cation_site_A3": 34.15, "by_element": {"La": {"coordination": 6.0, "bond_A": 2.349, "bader_charge_e": 2.13}, "Hf": {"coordination": 6.6, "bond_A": 2.117, "bader_charge_e": 2.71}, "O": {"coordination": 3.3, "bond_A": 2.122, "bader_charge_e": -1.36}}, "mean_stress_in_the_plane_GPa": -5.0}, "r²SCAN": {"a_b_c_A": [5.228, 5.006, 5.336], "angles_deg": [98.0, 90.0, 90.0]}, "PBEsol": {"a_b_c_A": [5.206, 4.993, 5.318], "angles_deg": [98.2, 90.0, 90.0]}, "LDA": {"a_b_c_A": [5.159, 4.953, 5.26], "angles_deg": [98.1, 90.0, 90.0]}, "gap_eV": {"r²SCAN+rVV10": 4.13, "r²SCAN": 4.17, "PBEsol": 3.62, "LDA": 3.58, "HSE06": 5.19}, "last_filled_and_first_empty_levels'_shifts_from_the_polar_phase_eV": {"HSE06": [-0.03, 0.08]}, "lowest_sites_found": [{"what": "anion vacancy", "bonded_sites": ["Hf", "Hf", "La"], "nearest_dopant_A": 2.0}]}, "antipolar orthorhombic (Pbca)": {"search": "PET-MAD relaxed 19 starts, of which 19 kept this phase, and r²SCAN+rVV10 refined 2.", "r²SCAN+rVV10": {"a_b_c_A": [5.211, 4.993, 5.116], "angles_deg": [90.4, 90.2, 90.0], "volume_per_cation_site_A3": 33.28, "by_element": {"La": {"coordination": 6.5, "bond_A": 2.38, "bader_charge_e": 2.13}, "Hf": {"coordination": 6.7, "bond_A": 2.127, "bader_charge_e": 2.72}, "O": {"coordination": 3.4, "bond_A": 2.131, "bader_charge_e": -1.36}}, "mean_stress_in_the_plane_GPa": -3.0}, "r²SCAN": {"a_b_c_A": [5.228, 5.006, 5.13], "angles_deg": [90.4, 90.2, 90.0]}, "PBEsol": {"a_b_c_A": [5.206, 4.993, 5.114], "angles_deg": [90.4, 90.2, 90.0]}, "LDA": {"a_b_c_A": [5.159, 4.953, 5.071], "angles_deg": [90.4, 90.2, 90.0]}, "gap_eV": {"r²SCAN+rVV10": 4.11, "r²SCAN": 4.17, "PBEsol": 3.62, "LDA": 3.58, "HSE06": 5.17}, "last_filled_and_first_empty_levels'_shifts_from_the_polar_phase_eV": {"HSE06": [-0.04, 0.05]}, "lowest_sites_found": [{"what": "anion vacancy", "bonded_sites": ["Hf", "Hf", "La"], "nearest_dopant_A": 2.0}]}, "tetragonal (P4₂/nmc)": {"search": "PET-MAD relaxed 19 starts, of which 13 kept this phase, and r²SCAN+rVV10 refined 2.", "r²SCAN+rVV10": {"a_b_c_A": [5.211, 4.993, 5.15], "angles_deg": [89.4, 92.8, 90.0], "volume_per_cation_site_A3": 33.45, "by_element": {"La": {"coordination": 7.6, "bond_A": 2.43, "bader_charge_e": 2.15}, "Hf": {"coordination": 6.6, "bond_A": 2.124, "bader_charge_e": 2.73}, "O": {"coordination": 3.3, "bond_A": 2.132, "bader_charge_e": -1.37}}, "mean_stress_in_the_plane_GPa": -5.0, "rms_shift_from_the_pure_phase_A": 0.35, "share_of_Hf_and_Zr_with_eight_bonds_of_those_that_vacancies_allow": 0.23}, "LDA": {"a_b_c_A": [5.159, 4.953, 5.095], "angles_deg": [89.2, 92.7, 90.0]}, "gap_eV": {"r²SCAN+rVV10": 4.65, "LDA": 4.09, "HSE06": 5.81}, "last_filled_and_first_empty_levels'_shifts_from_the_polar_phase_eV": {"HSE06": [0.07, 0.8]}, "lowest_sites_found": [{"what": "anion vacancy", "bonded_sites": ["Hf", "Hf", "Hf", "Hf"], "nearest_dopant_A": 4.2}]}, "non-polar orthorhombic (Pbcn)": {"search": "PET-MAD relaxed 17 starts, of which 17 kept this phase, and r²SCAN+rVV10 refined 1.", "r²SCAN+rVV10": {"a_b_c_A": [5.211, 4.993, 5.624], "angles_deg": [90.1, 91.2, 90.0], "volume_per_cation_site_A3": 36.57, "by_element": {"La": {"coordination": 6.1, "bond_A": 2.387, "bader_charge_e": 2.16}, "Hf": {"coordination": 5.7, "bond_A": 2.082, "bader_charge_e": 2.73}, "O": {"coordination": 2.8, "bond_A": 2.088, "bader_charge_e": -1.37}}, "mean_stress_in_the_plane_GPa": 0.6}, "r²SCAN": {"a_b_c_A": [5.228, 5.006, 5.693], "angles_deg": [90.1, 90.3, 90.0]}, "gap_eV": {"r²SCAN+rVV10": 3.92, "r²SCAN": 3.9, "HSE06": 4.96}, "last_filled_and_first_empty_levels'_shifts_from_the_polar_phase_eV": {"HSE06": [-0.23, -0.35]}, "lowest_sites_found": [{"what": "anion vacancy", "bonded_sites": ["Hf", "Hf", "La"], "nearest_dopant_A": 2.0}]}, "best-oriented polar": {"search": "PET-MAD relaxed 20 starts, of which 20 kept this phase, and r²SCAN+rVV10 refined 3.", "r²SCAN+rVV10": {"a_b_c_A": [5.211, 4.993, 5.124], "angles_deg": [89.8, 89.9, 90.0], "volume_per_cation_site_A3": 33.33, "by_element": {"La": {"coordination": 6.5, "bond_A": 2.381, "bader_charge_e": 2.13}, "Hf": {"coordination": 6.7, "bond_A": 2.122, "bader_charge_e": 2.72}, "O": {"coordination": 3.3, "bond_A": 2.126, "bader_charge_e": -1.36}}, "mean_stress_in_the_plane_GPa": -4.5}, "r²SCAN": {"a_b_c_A": [5.228, 5.006, 5.139], "angles_deg": [89.7, 89.9, 90.0]}, "PBEsol": {"a_b_c_A": [5.206, 4.993, 5.123], "angles_deg": [89.7, 89.9, 90.0]}, "LDA": {"a_b_c_A": [5.159, 4.953, 5.079], "angles_deg": [89.7, 89.9, 90.0]}, "gap_eV": {"r²SCAN+rVV10": 4.01, "r²SCAN": 4.06, "PBEsol": 3.52, "LDA": 3.5, "HSE06": 5.08}, "last_filled_and_first_empty_levels'_shifts_from_the_polar_phase_eV": {"HSE06": [0.0, 0.0]}}}, "r²SCAN+rVV10_structure_of_the_polar_phase": {"cell_A": [[10.422, 0.0, 0.0], [0.0, 9.986, 0.0], [0.012, 0.044, 10.249]], "fractional_positions": {"La": "0.0082 0.9986 0.0079; 0.2478 0.4886 0.2485", "Hf": "0.0163 0.0100 0.4988; 0.9784 0.2478 0.2547; 0.9800 0.2425 0.7518; 0.0130 0.5128 0.0003; 0.0162 0.5120 0.5027; 0.9866 0.7395 0.2525; 0.9811 0.7372 0.7444; 0.2368 0.0180 0.2579; 0.2322 0.0059 0.7447; 0.2617 0.2330 0.9819; 0.2650 0.2389 0.5081; 0.2321 0.5107 0.7493; 0.2674 0.7417 0.9961; 0.2660 0.7440 0.4998; 0.5160 0.0087 0.0021; 0.5182 0.0070 0.5035; 0.5027 0.2356 0.2595; 0.4848 0.2410 0.7525; 0.5138 0.5122 0.9944; 0.5139 0.5136 0.4964; 0.4835 0.7482 0.2477; 0.4824 0.7417 0.7481; 0.7398 0.0088 0.2503; 0.7333 0.0085 0.7512; 0.7633 0.2463 0.0009; 0.7678 0.2426 0.5039; 0.7308 0.5158 0.2503; 0.7302 0.5094 0.7462; 0.7651 0.7363 0.9943; 0.7658 0.7430 0.4995", "O": "0.1454 0.1677 0.1352; 0.1190 0.1557 0.3783; 0.1283 0.1461 0.6244; 0.1255 0.1545 0.8653; 0.0486 0.4178 0.1838; 0.1785 0.4098 0.4590; 0.0609 0.4165 0.6940; 0.1903 0.4177 0.9543; 0.1236 0.6648 0.1178; 0.1180 0.6483 0.3784; 0.1323 0.6466 0.6240; 0.1172 0.6420 0.8704; 0.0709 0.9195 0.2201; 0.1921 0.9227 0.4441; 0.0639 0.9100 0.6801; 0.1941 0.9047 0.9157; 0.3846 0.1400 0.1272; 0.3749 0.1103 0.3771; 0.3843 0.1067 0.6253; 0.3700 0.0976 0.8731; 0.4173 0.3526 0.4103; 0.3129 0.3353 0.6891; 0.4291 0.3416 0.9298; 0.3892 0.6208 0.1165; 0.3748 0.6189 0.3782; 0.3789 0.6023 0.6242; 0.3677 0.6052 0.8711; 0.3218 0.8585 0.1700; 0.4332 0.8475 0.4261; 0.3195 0.8393 0.6765; 0.4405 0.8388 0.9276; 0.6351 0.1454 0.1281; 0.6237 0.1440 0.3813; 0.6332 0.1465 0.6288; 0.6124 0.1461 0.8796; 0.5393 0.4135 0.1771; 0.6736 0.4067 0.4247; 0.5625 0.4092 0.6745; 0.6781 0.4112 0.9269; 0.6316 0.6458 0.1241; 0.6175 0.6494 0.3734; 0.6284 0.6457 0.6216; 0.6183 0.6472 0.8710; 0.5698 0.9163 0.1825; 0.6847 0.9107 0.4286; 0.5662 0.9107 0.6795; 0.6841 0.9141 0.9333; 0.8742 0.1216 0.1370; 0.8685 0.1057 0.3801; 0.8822 0.1047 0.6255; 0.8554 0.1174 0.8695; 0.8022 0.3467 0.1827; 0.9286 0.3443 0.4328; 0.8142 0.3417 0.6791; 0.9354 0.3379 0.9366; 0.8773 0.6080 0.1227; 0.8656 0.6061 0.3719; 0.8778 0.6036 0.6220; 0.8648 0.5923 0.8712; 0.8272 0.8494 0.1676; 0.9339 0.8376 0.4354; 0.8125 0.8393 0.6772; 0.9236 0.8211 0.9133"}}, "notes_on_the_results": {"doubts": ["The cell that is listed as tetragonal is so only on average. It has distorted with the cell's own period, and only 23% of the Hf and Zr that could have eight bonds keep them. An undistorted tetragonal phase would lie higher.", "In r²SCAN, the tetragonal phase distorted past our own limits for counting it as that phase. It ended 0.37 Å rms from the pure tetragonal phase, with 6 atoms over 0.7 Å from its sites, and 37% of the way to the monoclinic phase.", "In PBEsol, the tetragonal phase distorted past our own limits for counting it as that phase. It ended 0.36 Å rms from the pure tetragonal phase, with 5 atoms over 0.7 Å from its sites, and 34% of the way to the monoclinic phase.", "In PBEsol, the Pbcn phase relaxed to a structure nearer to the monoclinic phase. It ended 0.23 Å rms from the pure monoclinic phase, with 0 atoms over 0.7 Å from its sites, and 34% of the way to the Pbcn phase.", "In LDA, the Pbcn phase relaxed to a structure nearer to the polar phase. It ended 0.13 Å rms from the pure polar phase, with 0 atoms over 0.7 Å from its sites, and 8% of the way to another variant of it."]}, "run_times": ["one phase's search with PET-MAD, and its r²SCAN+rVV10 relaxations in our DFT code, 5 runs (95 atoms): 601 to 1,391 s each on 4 vCPUs (AMD EPYC).", "one phase's search with PET-MAD, and its r²SCAN+rVV10 relaxations in our DFT code, 5 runs (95 atoms): 618 to 1,743 s each on 8 vCPUs (AMD EPYC).", "tighter r²SCAN+rVV10 relaxations of the phases in our DFT code, 7 runs (95 atoms): 77 to 163 s each on 8 vCPUs (AMD EPYC 9755, Intel Xeon).", "one phase's r²SCAN+rVV10 relaxations in our DFT code as a clamped film, with starts and steps from PET-MAD, 6 runs (95 atoms): 251 to 720 s each on 8 vCPUs (AMD EPYC, AMD EPYC 9755, Intel Xeon, Intel Xeon 6975P-C).", "r²SCAN+rVV10 single points in our DFT code, with a search for lower electronic states and Bader charges (95 atoms): 2,714 s on 8 vCPUs (AMD EPYC 9755).", "the phases, bands and saddle relaxed again in r²SCAN, in our DFT code, with steps from PET-MAD (95 atoms): 5,401 s on 8 vCPUs (AMD EPYC 9755).", "tighter r²SCAN relaxations of the phases in our DFT code (95 atoms): 465 s on 8 vCPUs (AMD EPYC 9755).", "r²SCAN single points in our DFT code, with a search for lower electronic states (95 atoms): 1,320 s on 8 vCPUs (AMD EPYC 9755).", "the phases, bands and saddle relaxed again in PBEsol, in our DFT code, with steps from PET-MAD (95 atoms): 3,469 s on 8 vCPUs (AMD EPYC 9755).", "tighter PBEsol relaxations of the phases in our DFT code (95 atoms): 294 s on 8 vCPUs (AMD EPYC 9755).", "PBEsol single points in our DFT code, with a search for lower electronic states (95 atoms): 269 s on 8 vCPUs (AMD EPYC 9755).", "the phases, bands and saddle relaxed again in LDA, in our DFT code, with steps from PET-MAD (95 atoms): 3,453 s on 8 vCPUs (AMD EPYC 9755).", "tighter LDA relaxations of the phases in our DFT code (95 atoms): 265 s on 8 vCPUs (AMD EPYC 9755).", "LDA single points in our DFT code, with a search for lower electronic states (95 atoms): 220 s on 8 vCPUs (AMD EPYC 9755).", "HSE06 single points in our DFT code, with a search for lower electronic states (95 atoms): 89 s on one H100."]}